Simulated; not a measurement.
{"formula": "Y2O2(CN2)", "space_group": "P-3m1", "property": "electronic permittivity and Born charges", "method": {"name": "HSE06 perturbation theory, with the ions held, on the structure from r²SCAN", "program": "dft", "known_error": "In our tests of HSE06 on 19 crystals without moments, the electronic permittivity was typically 2% from the measured one, and at worst 35% too low."}, "notes": ["The indices and the reflectance, at normal incidence, hold well below the gap and above the vibrations, and the polarisability is by Clausius and Mossotti's relation. A single permittivity is a mean over directions, and the single index and the reflectance follow from the mean electronic permittivity. The principal indices are listed lowest first, and the birefringence is their spread.", "Tensors have x along a and y in the plane of a and b, and a Born tensor is that of the atom at its site's listed position, with a row for each direction of the field.", "The structure's stability wasn't tested in HSE06.", "The remaining notes are on the crystal's structure and ground state.", "The gap in r²SCAN is typically 20 to 30% too narrow, by our tests."], "structure": {"cell": {"a": 3.708, "c": 8.18}, "sites": [["Y", "2d", "1/3", "2/3", 0.3226], ["C", "1a", 0, 0, 0], ["O", "2d", "1/3", "2/3", 0.6033], ["N", "2c", 0, 0, 0.15]], "relaxed_in": "r²SCAN", "starting_structure": "a calculated one from the Materials Project"}, "values": {"electronic_permittivity": 3.64, "refractive_index": 1.91, "principal_refractive_indices": [1.81, 1.81, 2.091], "birefringence": 0.281, "reflectance_below_the_gap": 0.098, "electronic_polarisability_Å3_per_formula_unit": 10.9, "electronic_permittivity_tensor": [[3.28, 0, 0], [0, 3.28, 0], [0, 0, 4.37]], "born_charges_e": [{"site": "Y", "mean": 3.82, "tensor": [[3.74, 0, 0], [0, 3.74, 0], [0, 0, 3.98]]}, {"site": "C", "mean": 1.63, "tensor": [[-0.08, 0, 0], [0, -0.08, 0], [0, 0, 5.06]]}, {"site": "O", "mean": -2.55, "tensor": [[-2.49, 0, 0], [0, -2.49, 0], [0, 0, -2.66]]}, {"site": "N", "mean": -2.09, "tensor": [[-1.21, 0, 0], [0, -1.21, 0], [0, 0, -3.85]]}]}, "ground_state": {"method": "r²SCAN", "program": "dft", "energy_above_hull_meV_per_atom": 0, "magnetic_order": "none"}, "run_times": {"this_property": ["HSE06 single point (7 atoms, 36 k-points): 6 s on 16 vCPUs (AMD EPYC).", "HSE06 DFPT permittivity and Born charges with their ground state (7 atoms, 36 k-points, 36-point k-mesh for the field's response in a reduced basis, 4×4×4 k-mesh for the exact exchange in that response): 9.6 min on 32 vCPUs (AMD EPYC).", "Together these used 5.2 vCPU-hours."]}}